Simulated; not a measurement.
{"formula": "LuRhAl", "space_group": "Pnma", "property": "plasma frequency and Fermi velocity", "method": {"name": "r²SCAN", "program": "The DFT code and BoltzTraP2 26.3.1", "known_error": "In our tests on 28 metals, its plasma frequencies missed the measured ones by 13% in the median and were mostly too high, most of all in the magnets Fe and FeSn, at 1.7 and 2.6 times the measured."}, "notes": ["BoltzTraP2 interpolated the bands from 2880 irreducible k-points. The sums over the Fermi surface are at 300 K, without spin–orbit coupling. The plasma frequency is Drude's, unscreened. All electrons are taken to have one mean free path λ, which isn't calculated. Correlations that make electrons heavier are left out."], "caution": "The crystal's structure or ground state is in some doubt; see the notes after the results.", "structure": {"cell": {"a": 6.692, "b": 4.157, "c": 7.832}, "sites": [["Lu", "4c", 0.0346, 0.25, 0.178], ["Rh", "4c", 0.2636, 0.25, 0.8757], ["Al", "4c", 0.1372, 0.25, 0.5587]], "relaxed_in": "r²SCAN", "starting_structure": "a calculated one from the Open Quantum Materials Database"}, "values": {"plasma_frequency_eV": 3.81, "rms_fermi_velocity_1e5_m_per_s": 4.45, "resistivity_times_mean_free_path_1e-16_ohm_m2": 16.1, "lowest_plasma_frequency_eV": 2.22, "highest_plasma_frequency_eV": 4.93, "resistivity_times_mean_free_path_along_best_axis_1e-16_ohm_m2": 9.7, "resistivity_times_mean_free_path_along_worst_axis_1e-16_ohm_m2": 49.5}, "ground_state": {"method": "r²SCAN", "program": "dft", "energy_above_hull_meV_per_atom": 0, "magnetic_order": "none"}, "notes_on_the_results": {"notes": ["The plasma frequency is 4.93 eV along b, 3.79 along a and 2.22 along c, with a root mean square of 3.81. On their own k-mesh, these sums have 0.51 states per eV and atom at the Fermi level.", "The resistivity times λ is 9.70 × 10⁻¹⁶ Ω m² along b, 15.8 along a and 49.5 along c, with a harmonic mean of 16.1.", "The remaining notes are on the crystal's structure and ground state.", "Learned potentials relaxed some other structures of this formula and put them higher, and DFT didn't calculate them, so one may still be lower."]}, "run_times": {"this_property": ["r²SCAN single point with band energies, 13 runs (12 atoms, 224 k-points): from 14 s (bands at 168 k-points) to 32 s (bands at 720 k-points) on 16 vCPUs (AMD EPYC), summing to 5.1 min.", "BoltzTraP2, band interpolation and Boltzmann transport, 5 runs (12 atoms, 7 bands): from 4 s (69 irreducible k-points) to 48 s (2,880 irreducible k-points) on 4 vCPUs (AMD EPYC), summing to 71 s.", "Together these used 87 vCPU-minutes."]}}